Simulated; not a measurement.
{"formula": "C18H13Cl2NO2", "space_group": "P-1", "property": "effective masses", "method": {"name": "r²SCAN+rVV10 without spin–orbit coupling or phonons, as the bare bands' conductivity masses, averaged over each edge's carriers at 300 K", "program": "The DFT code and BoltzTraP2 26.3.1"}, "notes": ["A carrier's mass is the harmonic mean over directions.", "The distance to the next band is the least at one k-point, among the states within 0.1 eV of the edge.", "A density-of-states mass gives the effective density of states at 300 K, and can lie under the conductivity mass where a band isn't parabolic.", "Values are capped at 50 mₑ. A heavier mass is only rough, and the interpolation's noise can make it far too light.", "Coordinates of k are in the reciprocal axes of the conventional cell.", "The remaining notes are on the crystal's structure and ground state.", "In a crystal of molecules, the gap in r²SCAN+rVV10 was typically 35 to 45% narrower than by G₀W₀ in our tests."], "structure": {"cell": {"a": 7.898, "b": 10.021, "c": 10.55, "alpha": 109.58, "beta": 102.65, "gamma": 96.1}, "sites": [["C", "2i", 0.0143, 0.2827, 0.4014], ["C", "2i", 0.0523, 0.8782, 0.662], ["C", "2i", 0.1827, 0.4428, 0.3304], ["C", "2i", 0.1899, 0.5962, 0.1823], ["C", "2i", 0.2096, 0.0921, 0.027], ["C", "2i", 0.214, 0.467, 0.2044], ["C", "2i", 0.2397, 0.9671, 0.0499], ["C", "2i", 0.2526, 0.52, 0.9719], ["C", "2i", 0.2627, 0.3604, 0.1037], ["C", "2i", 0.2736, 0.5502, 0.8545], ["C", "2i", 0.2816, 0.3853, 0.9816], ["C", "2i", 0.2989, 0.2273, 0.1259], ["C", "2i", 0.3165, 0.4499, 0.7476], ["C", "2i", 0.3287, 0.2841, 0.8715], ["C", "2i", 0.3409, 0.3163, 0.7568], ["C", "2i", 0.3611, 0.9756, 0.171], ["C", "2i", 0.4199, 0.2353, 0.2482], ["C", "2i", 0.4516, 0.1098, 0.2698], ["H", "2i", 0.0476, 0.0666, 0.2975], ["H", "2i", 0.0839, 0.6583, 0.5599], ["H", "2i", 0.0807, 0.9166, 0.5819], ["H", "2i", 0.1351, 0.3123, 0.4857], ["H", "2i", 0.1116, 0.0859, 0.9345], ["H", "2i", 0.1742, 0.9069, 0.7459], ["H", "2i", 0.1654, 0.8627, 0.9749], ["H", "2i", 0.2545, 0.6544, 0.8507], ["H", "2i", 0.3303, 0.4719, 0.6563], ["H", "2i", 0.3542, 0.1821, 0.8771], ["H", "2i", 0.3811, 0.8774, 0.1885], ["H", "2i", 0.4891, 0.3391, 0.3273], ["H", "2i", 0.4538, 0.8825, 0.6352], ["O", "2i", 0.0531, 0.3289, 0.2921], ["O", "2i", 0.2645, 0.5166, 0.4498], ["N", "2i", 0.2066, 0.6229, 0.0732], ["Cl", "2i", 0.1266, 0.7311, 0.3068], ["Cl", "2i", 0.3859, 0.1889, 0.6159]], "relaxed_in": "r²SCAN+rVV10", "starting_structure": "a measured one from the Crystallography Open Database"}, "values": {"electron_mass_mₑ": 8.7, "electron_masses_by_direction_mₑ": {"at 20° from [1−10]": 4.8, "at 13° from [11−1]": 10, "at 6° from [111]": 27}, "electron_density_of_states_mass_mₑ": 6.3, "effective_density_of_conduction_states_at_300_K_per_cm3": 4e+20, "conduction_bottom_at": "zone-boundary point k = (0, 0.5, 0)", "distance_to_the_next_conduction_band_eV": 0.07, "hole_mass_mₑ": 12, "hole_masses_by_direction_mₑ": {"at 5° from [1−10]": 5.0, "at 15° from [110]": 27, "at 11° from the normal to the ab plane": "over 50"}, "hole_density_of_states_mass_mₑ": 8.3, "effective_density_of_valence_states_at_300_K_per_cm3": 6e+20, "valence_top_at": "Γ", "distance_to_the_next_valence_band_eV": 0.03}, "ground_state": {"method": "r²SCAN+rVV10", "program": "dft", "energy_above_hull_meV_per_atom": 253, "magnetic_order": "none"}, "notes_on_the_results": {"notes": ["Holes, whose edge lies at Γ: 5.05 mₑ at 5° from [1−10], 27.3 at 15° from [110] and 58 at 11° from the normal to the ab plane, with a harmonic mean of 11.9. Their density-of-states mass, with all bands and valleys, is 8.30 mₑ. At the edge's own wavevector, the next band lies 0.19 eV lower. Among the states within 0.1 eV of the edge, that vertical distance falls to about 0.03 eV.", "The remaining notes are on the crystal's structure and ground state.", "Its volume ends 8% smaller than in the measured structure from which it began. The calculation leaves out thermal and zero-point expansion."], "on_the_method": {"known_error": "We have no test on crystals of molecules or on bands as narrow as its electrons' and holes', whose masses depend strongly on the functional, and whose real carriers often hop as small polarons."}}, "run_times": {"this_property": ["r²SCAN+rVV10 single point with band energies, 5 runs (72 atoms, 18 k-points): from 33 s (bands at 7 k-points) to 3.7 min (bands at 320 k-points) on 16 vCPUs (Intel Xeon), summing to 7.8 min.", "BoltzTraP2, band interpolation and Boltzmann transport (72 atoms, 6 bands, 308 irreducible k-points): 5 s on 4 vCPUs (AMD EPYC).", "Together these used 2.1 vCPU-hours."]}}